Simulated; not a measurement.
{"formula": "Cs4PdP2Se8", "space_group": "P2_1/c", "property": "relaxed structure and formation energy", "method": {"name": "r²SCAN+rVV10", "program": "dft"}, "notes": ["A learned potential took the relaxation's first steps, and DFT finished it. No distortion of lower symmetry was looked for, except any that an order of spins or orbitals brings, so the crystal may be unstable against one.", "The hull is built from a list of measured and predicted phases of these elements, in the same method. Most of those were relaxed by a learned potential and then loosely by DFT, which in a few left the potential's cell as it was.", "In our tests the cohesive energies of 22 transition metals missed by 0.4 eV per atom on average, and a compound carries its elements' errors in proportion.", "A label such as Cs1 counts that element's sites, in the structure's order.", "Our list of phases has no other structure of this formula, so none was compared.", "The gap in r²SCAN+rVV10 is typically 20 to 30% too narrow, by our tests."], "structure": {"cell": {"a": 7.481, "b": 13.326, "c": 10.002, "beta": 91.68}, "sites": [["Cs", "4e", 0.2326, 0.1588, 0.5343], ["Cs", "4e", 0.317, 0.6327, 0.3186], ["Pd", "2a", 0, 0, 0], ["P", "4e", 0.265, 0.5807, 0.7436], ["Se", "4e", 0.0254, 0.6511, 0.64], ["Se", "4e", 0.1897, 0.0767, 0.1782], ["Se", "4e", 0.2616, 0.6067, 0.9566], ["Se", "4e", 0.4849, 0.1269, 0.8419]], "relaxed_in": "r²SCAN+rVV10", "before_relaxation": {"source": "a calculated one from the Materials Project", "space_group": "P2_1/c", "cell": {"a": 7.73, "b": 13.884, "c": 10.322, "beta": 93.46}, "sites": [["Cs", "4e", 0.2278, 0.1544, 0.5368], ["Cs", "4e", 0.3228, 0.6307, 0.3224], ["Pd", "2a", 0, 0, 0], ["P", "4e", 0.2622, 0.5799, 0.7413], ["Se", "4e", 0.0277, 0.6465, 0.6375], ["Se", "4e", 0.1866, 0.0723, 0.1763], ["Se", "4e", 0.2628, 0.6056, 0.9506], ["Se", "4e", 0.4942, 0.1258, 0.8376]]}}, "values": {"formation_energy_eV_per_atom": -0.897, "energy_above_hull_meV_per_atom": 0, "cohesive_energy_eV_per_atom": 3.31, "band_gap_eV": 1.58, "gap_is_direct": false, "least_direct_gap_eV": 1.64, "density_g_per_cm3": 4.44, "volume_Å3_per_atom": 33.22, "magnetic_order": "none", "dimensions_of_bonding": 3, "is_polar": false, "nearest_neighbours_Å": {"P–Se": 2.16, "Pd–Se": 2.46, "Cs–Pd": 3.51, "Cs–Se": 3.59}, "neighbours": {"Cs1": "9 Se at 3.59 to 3.95 Å", "Cs2": "1 Pd at 3.51 Å and 9 Se at 3.65 to 4.00 Å [2 more Se at 4.59 to 4.67 Å]", "Pd": "4 Se (2 at 2.46 and 2 at 2.47 Å) and 2 Cs at 3.51 Å [PdSe₄ square, angles 84 to 96°]", "P": "4 Se at 2.16 to 2.26 Å", "Se1 and Se2": "1 P at 2.25 to 2.26 Å, 1 Pd at 2.46 to 2.47 Å (P–Se–Pd 88°) and 4 Cs at 3.60 to 4.00 Å", "Se3 and Se4": "1 P at 2.16 to 2.17 Å and 5 Cs at 3.59 to 3.95 Å"}, "shortest_distances_of_other_pairs_Å": {"Cs–P": 3.91}, "lowest_mixture_of_other_formulas": [{"formula": "Cs10PdP4Se16", "space_group": "P4_2/mmc", "share_of_atoms": 0.689, "formation_energy_eV_per_atom": -1.01, "structure_is_from": "the Materials Project"}, {"formula": "Cs2PdP2Se6", "space_group": "P2_1/c", "share_of_atoms": 0.244, "formation_energy_eV_per_atom": -0.709, "structure_is_by_analogy": true}, {"formula": "PdSe2", "space_group": "P-3m1", "share_of_atoms": 0.067, "formation_energy_eV_per_atom": -0.323, "structure_is_by_analogy": true}], "energy_above_that_mixture_meV_per_atom": -6}, "notes_on_the_results": {"notes": ["Through its 4 Se, Pd shares edges with 2 P. Through its 4 Se, P shares an edge with 1 Pd. That count leaves out Cs.", "The formation energy is relative to bcc Cs, fcc Pd (ferromagnetic in r²SCAN+rVV10, unlike the real metal; the moments lower that metal by about 10 meV per Pd atom), black P (measured enthalpies usually start from red P or else from white P, which lies higher) and trigonal Se.", "The PdSe₂ in the mixture lies 9 meV per atom below a measured form, which is in space group Pbca (COD 1539273).", "No moments survive from a start with parallel spins.", "The band gap is indirect, from Γ to the zone-boundary point k = (0.5, 0, 0). The least direct gap lies at Γ. Here k is in the reciprocal axes of the conventional cell."], "on_the_method": {"known_error": "On compounds with a large volume per atom in our tests, it missed measured formation enthalpies by 0.06 eV per atom and volumes by 1.7% on average. Its competing phases and elements may have used any of our builds. Put on one zero, their energies agreed within 0.13 meV per atom in nine of ten, but about one magnetic run in fifty ended in another state."}}, "run_times": {"relaxation_and_ground_state": ["r²SCAN+rVV10 single point, 2 runs (30 atoms): 20 s (12 k-points, spin-polarised) and 27 s (40 k-points) on 16 vCPUs (AMD EPYC).", "r²SCAN+rVV10 relaxation (30 atoms, 12 k-points, 7 steps): 20 s on 16 vCPUs (AMD EPYC).", "r²SCAN+rVV10 single point with band energies, 2 runs (30 atoms, 12 k-points): 16 s (bands at 10 k-points) and 29 s (bands at 35 k-points) on 16 vCPUs (AMD EPYC).", "Together these used 30 vCPU-minutes."]}}